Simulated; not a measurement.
{"formula": "Ca2GeO4", "space_group": "Fddd", "property": "orbital make-up of the electronic states", "method": {"name": "r²SCAN, with Löwdin's projections of the states", "program": "our DFT code", "known_error": "In our tests on 61 crystals, our DFT code and VASP agreed within 0.05 eV on a centre and 1 point on a share nine times in ten, but another choice of orbitals often changes a share by 10 to 60% of itself, and typically moves a centre by 0.1 eV, or by 0.3 for an early metal's d and 0.7 for a metal's p."}, "notes": ["Our DFT code projects the states on free atoms' orbitals, made orthogonal by Löwdin's method, and our own script averages over energy, so counts and shares are approximate.", "A shell's centre is the mean energy of the middle 80% of its filled states, over all its element's atoms, and its marks are the means around their 10% and 90% points. Its count includes its share of the bonds, so a formally empty shell has one too.", "What a shell has below the lowest energy that is counted, as in the 2s bands of N, O and F, is left out, so its count can be short.", "Energies are from the valence-band top, and states are counted down to −12 eV, or −17 for Ge 4s. A shell may have gaps between its marks, so its centre is a mean and needn't be a level. Weight in a distant band can pull a mark far out, and the centre too.", "The shares of the highest filled and the lowest empty state are means over any states that are degenerate with them. Those within 0.3 eV can differ, since a flatter band nearby can outweigh that state.", "The empty d shell of Ca is projected on for the shares, and not for the counts.", "The d shell of Ca is wide enough to take in part of the neighbours' states, so its weight in the filled states can be too high.", "The remaining notes are on the crystal's structure and ground state.", "The gap in r²SCAN is typically 20 to 30% too narrow, by our tests."], "caution": "Some of these results are doubtful; see the notes after them.", "values": {"filled_shells": {"Ge 4s": {"electrons_per_atom": 0.5, "centre_eV": -5.96, "lower_mark_eV": -6.2, "upper_mark_eV": -5.8}, "Ge 4p": {"electrons_per_atom": 1.0, "centre_eV": -3.24, "lower_mark_eV": -3.6, "upper_mark_eV": -2.5}, "O 2p": {"electrons_per_atom": 5.2, "centre_eV": -1.59, "lower_mark_eV": -4.0, "upper_mark_eV": -0.4}}, "shares_within_0.3_eV_of_the_valence_band_top_percent": {"O 2p": 96, "Ca 3d": 2, "the rest": 2}, "shares_within_0.3_eV_of_the_conduction_band_bottom_percent": {"O 2p": 10, "Ge 4s": 7, "Ca 3d": 4, "the rest": 80}, "shares_of_the_highest_filled_state_percent": {"O 2p": 98, "Ca 3d": 1, "the rest": 1}, "shares_of_the_lowest_empty_state_percent": {"O 2p": 7, "Ge 4s": 6, "Ca 3d": 3, "the rest": 83}}, "structure": {"origin_choice": 2, "cell": {"a": 6.308, "b": 10.105, "c": 12.242}, "sites": [["Ca", "16f", 0.125, 0.4371, 0.125], ["Ge", "8a", 0.125, 0.125, 0.125], ["O", "32h", 0.0371, 0.2629, 0.447]], "relaxed_in": "r²SCAN", "starting_structure": "a calculated one from the Alexandria database"}, "ground_state": {"method": "r²SCAN", "program": "our DFT code", "energy_above_hull_meV_per_atom": 26, "magnetic_order": "none"}, "notes_on_the_results": {"notes": ["The rest of the states lies in shells that aren't named, such as most elements' outer s, or in no orbital, as between the atoms. At the conduction-band bottom it is so large that the named shells are a poor description. Most metals' empty p shells aren't projected on, so their neighbours' counts and shares take in part of that weight.", "The remaining notes are on the crystal's structure and ground state.", "The crystal lies 26 meV per atom above another structure of this formula, a measured one (COD 2104154) in space group Pnma."]}, "run_times": {"this_property": ["Our DFT code, r²SCAN single point with density of states, 2 runs (14 atoms, 5×5×5 k-mesh, 12×12×12 k-mesh for the density of states): 18 to 20 s each on 16 vCPUs (AMD EPYC).", "Of these, the runs added for the analysis of the shells (methods run: r²SCAN) used 5.3 vCPU-minutes.", "Of these, the runs added for the analysis of the band edges (methods run: r²SCAN) used 4.8 vCPU-minutes.", "A calculation may also rest on runs that weren't added for it."]}}